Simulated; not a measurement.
{"formula": "Ta2Ni7", "space_group": "C2/m", "property": "Bader charges", "method": {"name": "r²SCAN, with Bader's analysis of the density", "program": "our DFT code", "known_error": "In our tests on over 100 crystals, our DFT code's and VASP's mean charges of an element differed by 0.01 e in the median, and by about 0.3 e at most, in perchlorates, where our DFT code's match a calculation with all the electrons."}, "notes": ["A Bader charge is not an oxidation state: in a salt it's usually smaller, and in an alloy it also counts how the atoms share the space.", "Our own script averages the atoms' charges, and gives any maximum of the density on a bond between two like atoms of a non-metal or metalloid to those atoms.", "Electrons between the atoms, as in an electride, count as an atom's unless the density has a maximum there.", "The values leave out spin–orbit coupling."], "structure": {"cell": {"a": 4.526, "b": 7.997, "c": 6.148, "beta": 107.28}, "sites": [["Ta", "4i", 0.3879, 0, 0.7351], ["Ni", "2a", 0, 0, 0], ["Ni", "4e", 0.25, 0.25, 0], ["Ni", "8j", 0.1424, 0.1596, 0.3489]], "relaxed_in": "r²SCAN", "starting_structure": "a calculated one, made by putting other elements into a structure from the Materials Project or the Crystallography Open Database and relaxing it with the learned potential PET-OMat"}, "values": {"mean_charges_e": {"Ta": 1.38, "Ni": -0.4}, "mean_basin_volumes_Å3": {"Ta": 13.3, "Ni": 11.4}}, "ground_state": {"method": "r²SCAN", "program": "our DFT code", "energy_above_hull_meV_per_atom": 17, "magnetic_order": "none"}, "run_times": {"this_property": ["Our DFT code, r²SCAN single point with Bader charges (9 atoms, 968 k-points): 25 s on 16 vCPUs (AMD EPYC)."]}}